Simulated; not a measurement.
{"formula": "LaNiB3O7", "space_group": "Cmme", "property": "infrared spectrum", "method": {"name": "r²SCAN+U (U = 2.4 eV on Ni), from the harmonic vibrations at Γ and the Born charges, with those charges from Berry phases, and with the electronic permittivity in HSE06", "program": "dft", "known_error": "In our tests of r²SCAN on 200 measured infrared and Raman lines of 41 crystals, half of the frequencies were within 1.6% and nine in ten within 7%, soft ones worst, but no intensity was compared with a measurement; none of those tests was on a magnet."}, "notes": ["In our tests HSE06's electronic permittivity was 5% below the measured one in MnO, and 7 to 25% below PBEsol+U's in four oxides.", "By symmetry, the optical modes are 8Ag + 6B1g + 7B2g + 9B3g, seen in Raman spectra alone; 12B1u + 11B2u + 9B3u, seen in infrared spectra alone; and 7Au, seen in neither.", "Only a few kinds of bond are examined in naming a mode's motion, so it may also stretch others.", "The lines are at their harmonic, transverse frequencies. Stability away from Γ wasn't calculated. Intensities are areas, averaged over directions and for a mole of the formula as it's written. A relative one has the largest as 100, and is null where symmetry forbids the line. Brackets give the direction of the field that is absorbed. Only the main shares of the kinetic energy are given.", "The remaining notes are on the crystal's structure and ground state.", "In our tests on oxides of divalent Mn or Ni, the gap in r²SCAN with a U was mostly too narrow, by up to 1.8 eV.", "r²SCAN+U can choose the wrong magnetic order, or give one to a crystal that really has none."], "values": {"infrared_active_lines": 32, "strongest_line_cm-1": 1169, "its_intensity_km_per_mol": 3281, "total_intensity_km_per_mol": 11013, "highest_polar_longitudinal_frequency_cm-1": 1349, "lines": [{"frequency_cm-1": 84, "symmetry": "B3u (∥ a)", "relative_intensity": 2, "raman_active": false, "kinetic_energy": "La 91%"}, {"frequency_cm-1": 105, "symmetry": "Au", "relative_intensity": null, "raman_active": false, "kinetic_energy": "La 94%"}, {"frequency_cm-1": 129, "symmetry": "B1u (∥ c)", "relative_intensity": 3, "raman_active": false, "kinetic_energy": "La 67%, Ni 17%"}, {"frequency_cm-1": 145, "symmetry": "B3u (∥ a)", "relative_intensity": 3, "raman_active": false, "kinetic_energy": "La 58%, Ni 27%"}, {"frequency_cm-1": 169, "symmetry": "B2u (∥ b)", "relative_intensity": 7, "raman_active": false, "kinetic_energy": "La 59%, O 26%"}, {"frequency_cm-1": 175, "symmetry": "B1u (∥ c)", "relative_intensity": 0, "raman_active": false, "kinetic_energy": "La 67%, Ni 25%"}, {"frequency_cm-1": 200, "symmetry": "Au", "relative_intensity": null, "raman_active": false, "kinetic_energy": "Ni 87%"}, {"frequency_cm-1": 206, "symmetry": "B2g", "relative_intensity": null, "raman_active": true, "kinetic_energy": "O 85%"}, {"frequency_cm-1": 219, "symmetry": "B2u (∥ b)", "relative_intensity": 0, "raman_active": false, "kinetic_energy": "Ni 81%"}, {"frequency_cm-1": 230, "symmetry": "B3u (∥ a)", "relative_intensity": 9, "raman_active": false, "kinetic_energy": "O 44%, Ni 37%"}, {"frequency_cm-1": 240, "symmetry": "B1u (∥ c)", "relative_intensity": 0, "raman_active": false, "kinetic_energy": "Ni 60%, La 21%, O 18%"}, {"frequency_cm-1": 245, "symmetry": "B1g", "relative_intensity": null, "raman_active": true, "kinetic_energy": "O 92%"}, {"frequency_cm-1": 292, "symmetry": "B2u (∥ b)", "relative_intensity": 2, "raman_active": false, "kinetic_energy": "Ni 61%, O 28%"}, {"frequency_cm-1": 300, "symmetry": "B1g", "relative_intensity": null, "raman_active": true, "kinetic_energy": "O 94%"}, {"frequency_cm-1": 305, "symmetry": "B3u (∥ a)", "relative_intensity": 0, "raman_active": false, "kinetic_energy": "O 85%"}, {"frequency_cm-1": 306, "symmetry": "Au", "relative_intensity": null, "raman_active": false, "kinetic_energy": "O 86%"}, {"frequency_cm-1": 315, "symmetry": "B3g", "relative_intensity": null, "raman_active": true, "kinetic_energy": "O 83%, B 17%"}, {"frequency_cm-1": 326, "symmetry": "B1u (∥ c)", "relative_intensity": 17, "raman_active": false, "kinetic_energy": "Ni 55%, O 38%"}, {"frequency_cm-1": 331, "symmetry": "B2g", "relative_intensity": null, "raman_active": true, "kinetic_energy": "O 93%"}, {"frequency_cm-1": 334, "symmetry": "Ag", "relative_intensity": null, "raman_active": true, "kinetic_energy": "O 83%, B 17%"}, {"frequency_cm-1": 348, "symmetry": "B3u (∥ a)", "relative_intensity": 0, "raman_active": false, "kinetic_energy": "O 94%"}, {"frequency_cm-1": 369, "symmetry": "B1g", "relative_intensity": null, "raman_active": true, "kinetic_energy": "O 80%, B 20%"}, {"frequency_cm-1": 377, "symmetry": "B2u (∥ b)", "relative_intensity": 1, "raman_active": false, "kinetic_energy": "O 74%, Ni 18%"}, {"frequency_cm-1": 385, "symmetry": "B2g", "relative_intensity": null, "raman_active": true, "kinetic_energy": "O 95%"}, {"frequency_cm-1": 414, "symmetry": "B3g", "relative_intensity": null, "raman_active": true, "kinetic_energy": "O 75%, B 25%"}, {"frequency_cm-1": 423, "symmetry": "B1u (∥ c)", "relative_intensity": 1, "raman_active": false, "kinetic_energy": "O 83%"}, {"frequency_cm-1": 431, "symmetry": "B1u (∥ c)", "relative_intensity": 0, "raman_active": false, "kinetic_energy": "O 79%, Ni 15%"}, {"frequency_cm-1": 446, "symmetry": "B3g", "relative_intensity": null, "raman_active": true, "kinetic_energy": "O 93%"}, {"frequency_cm-1": 478, "symmetry": "Au", "relative_intensity": null, "raman_active": false, "kinetic_energy": "O 95%"}, {"frequency_cm-1": 488, "symmetry": "Ag", "relative_intensity": null, "raman_active": true, "kinetic_energy": "O 93%"}, {"frequency_cm-1": 517, "symmetry": "B2u (∥ b)", "relative_intensity": 0, "raman_active": false, "kinetic_energy": "O 81%"}, {"frequency_cm-1": 536, "symmetry": "B3u (∥ a)", "relative_intensity": 0, "raman_active": false, "kinetic_energy": "O 96%"}, {"frequency_cm-1": 539, "symmetry": "B1u (∥ c)", "relative_intensity": 0, "raman_active": false, "kinetic_energy": "O 82%"}, {"frequency_cm-1": 556, "symmetry": "B2g", "relative_intensity": null, "raman_active": true, "kinetic_energy": "O 92%"}, {"frequency_cm-1": 562, "symmetry": "Ag", "relative_intensity": null, "raman_active": true, "kinetic_energy": "O 92%"}, {"frequency_cm-1": 567, "symmetry": "B3g", "relative_intensity": null, "raman_active": true, "kinetic_energy": "O 79%, B 21%"}, {"frequency_cm-1": 605, "symmetry": "B2g", "relative_intensity": null, "raman_active": true, "kinetic_energy": "O 63%, B 37%"}, {"frequency_cm-1": 614, "symmetry": "Au", "relative_intensity": null, "raman_active": false, "kinetic_energy": "O 99%"}, {"frequency_cm-1": 634, "symmetry": "B2u (∥ b)", "relative_intensity": 5, "raman_active": false, "kinetic_energy": "O 86%"}, {"frequency_cm-1": 636, "symmetry": "B3u (∥ a)", "relative_intensity": 11, "raman_active": false, "kinetic_energy": "O 84%, B 16%"}, {"frequency_cm-1": 645, "symmetry": "Ag", "relative_intensity": null, "raman_active": true, "kinetic_energy": "O 97%"}, {"frequency_cm-1": 667, "symmetry": "B1g", "relative_intensity": null, "raman_active": true, "kinetic_energy": "O 69%, B 31%"}, {"frequency_cm-1": 701, "symmetry": "B2u (∥ b)", "relative_intensity": 36, "raman_active": false, "kinetic_energy": "O 58%, B 41%", "motion": "stretches B–O"}, {"frequency_cm-1": 714, "symmetry": "B3g", "relative_intensity": null, "raman_active": true, "kinetic_energy": "O 73%, B 27%", "motion": "stretches B–O"}, {"frequency_cm-1": 733, "symmetry": "B1u (∥ c)", "relative_intensity": 0, "raman_active": false, "kinetic_energy": "O 83%, B 16%"}, {"frequency_cm-1": 740, "symmetry": "Au", "relative_intensity": null, "raman_active": false, "kinetic_energy": "O 55%, B 44%"}, {"frequency_cm-1": 753, "symmetry": "B3u (∥ a)", "relative_intensity": 69, "raman_active": false, "kinetic_energy": "B 63%, O 37%", "motion": "stretches B–O"}, {"frequency_cm-1": 771, "symmetry": "B1g", "relative_intensity": null, "raman_active": true, "kinetic_energy": "B 52%, O 48%", "motion": "stretches B–O"}, {"frequency_cm-1": 780, "symmetry": "B2u (∥ b)", "relative_intensity": 2, "raman_active": false, "kinetic_energy": "O 69%, B 30%"}, {"frequency_cm-1": 786, "symmetry": "B3g", "relative_intensity": null, "raman_active": true, "kinetic_energy": "O 63%, B 37%", "motion": "stretches B–O"}, {"frequency_cm-1": 793, "symmetry": "B2g", "relative_intensity": null, "raman_active": true, "kinetic_energy": "O 55%, B 45%", "motion": "stretches B–O"}, {"frequency_cm-1": 799, "symmetry": "Ag", "relative_intensity": null, "raman_active": true, "kinetic_energy": "O 92%"}, {"frequency_cm-1": 807, "symmetry": "B1u (∥ c)", "relative_intensity": 0, "raman_active": false, "kinetic_energy": "O 76%, B 23%"}, {"frequency_cm-1": 823, "symmetry": "B3g", "relative_intensity": null, "raman_active": true, "kinetic_energy": "O 66%, B 34%", "motion": "stretches B–O"}, {"frequency_cm-1": 829, "symmetry": "B2u (∥ b)", "relative_intensity": 51, "raman_active": false, "kinetic_energy": "O 60%, B 40%", "motion": "stretches B–O"}, {"frequency_cm-1": 856, "symmetry": "Ag", "relative_intensity": null, "raman_active": true, "kinetic_energy": "O 65%, B 35%"}, {"frequency_cm-1": 922, "symmetry": "B1u (∥ c)", "relative_intensity": 2, "raman_active": false, "kinetic_energy": "B 74%, O 25%", "motion": "stretches B–O"}, {"frequency_cm-1": 938, "symmetry": "B1u (∥ c)", "relative_intensity": 0, "raman_active": false, "kinetic_energy": "B 58%, O 42%", "motion": "stretches B–O"}, {"frequency_cm-1": 954, "symmetry": "B1g", "relative_intensity": null, "raman_active": true, "kinetic_energy": "B 84%, O 16%", "motion": "stretches B–O"}, {"frequency_cm-1": 968, "symmetry": "B3u (∥ a)", "relative_intensity": 7, "raman_active": false, "kinetic_energy": "B 90%", "motion": "stretches B–O"}, {"frequency_cm-1": 976, "symmetry": "Au", "relative_intensity": null, "raman_active": false, "kinetic_energy": "O 58%, B 41%", "motion": "stretches B–O"}, {"frequency_cm-1": 996, "symmetry": "B2g", "relative_intensity": null, "raman_active": true, "kinetic_energy": "B 84%, O 16%", "motion": "stretches B–O"}, {"frequency_cm-1": 1004, "symmetry": "Ag", "relative_intensity": null, "raman_active": true, "kinetic_energy": "O 52%, B 48%", "motion": "stretches B–O"}, {"frequency_cm-1": 1035, "symmetry": "B2u (∥ b)", "relative_intensity": 2, "raman_active": false, "kinetic_energy": "B 62%, O 38%", "motion": "stretches B–O"}, {"frequency_cm-1": 1084, "symmetry": "B3g", "relative_intensity": null, "raman_active": true, "kinetic_energy": "B 72%, O 28%", "motion": "stretches B–O"}, {"frequency_cm-1": 1091, "symmetry": "B2u (∥ b)", "relative_intensity": 1, "raman_active": false, "kinetic_energy": "B 66%, O 34%", "motion": "stretches B–O"}, {"frequency_cm-1": 1094, "symmetry": "B3g", "relative_intensity": null, "raman_active": true, "kinetic_energy": "B 61%, O 39%", "motion": "stretches B–O"}, {"frequency_cm-1": 1128, "symmetry": "Ag", "relative_intensity": null, "raman_active": true, "kinetic_energy": "B 74%, O 26%", "motion": "stretches B–O"}, {"frequency_cm-1": 1169, "symmetry": "B1u (∥ c)", "relative_intensity": 100, "raman_active": false, "kinetic_energy": "B 78%, O 22%", "motion": "stretches B–O"}]}, "structure": {"cell": {"a": 8.032, "b": 11.842, "c": 4.605}, "sites": [["La", "4e", 0.25, 0.25, 0], ["Ni", "4c", 0, 0, 0], ["B", "4b", 0.25, 0, 0.5], ["B", "8m", 0, 0.135, 0.4598], ["O", "4g", 0, 0.25, 0.3258], ["O", "8m", 0, 0.1398, 0.7636], ["O", "16o", 0.1475, 0.0758, 0.3177]], "relaxed_in": "r²SCAN+U (U = 2.4 eV on Ni)", "starting_structure": "a calculated one from the Open Quantum Materials Database"}, "ground_state": {"method": "r²SCAN+U", "program": "dft", "energy_above_hull_meV_per_atom": 0, "magnetic_order": "antiferromagnetic"}, "notes_on_the_results": {"notes": ["The Born charges, as means over directions and each element's atoms, are 4.23 for La, 1.96 for Ni, 2.54 for B and −1.97 for O. A line's dipole needn't follow from the mean Born charges, since their principal values run from 1.45 to 2.49 for Ni and from −2.59 to −1.57 for O."]}, "run_times": {"this_property": ["r²SCAN+U finite-difference Γ-point phonons with their ground state (24 atoms, 54 k-points, spin-polarised): 6.3 min on 16 vCPUs (AMD EPYC).", "r²SCAN+U single point with Berry-phase polarisation, 24 runs (24 atoms, 80 k-points, spin-polarised): 10 to 23 s each on 16 vCPUs, summing to 7.0 min.", "HSE06 single point (24 atoms, 12 k-points, spin-polarised): 23 s on 16 vCPUs (AMD EPYC).", "HSE06 DFPT permittivity and Born charges with their ground state (24 atoms, 12 k-points, further k-points of its own for the field's response, spin-polarised): 4.2 min on 16 vCPUs (AMD EPYC).", "Together these used 4.8 vCPU-hours."]}}